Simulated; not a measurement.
{"formula": "AgPbSbS3", "space_group": "P2_1/c", "property": "refractive index and optical absorption", "method": {"name": "r²SCAN with spin–orbit coupling, by independent particles, with the shift that would give HSE06's gap without the coupling, and without excitons, local fields or phonons", "program": "dft", "known_error": "In our tests it missed 15 measured gaps of compounds of Tl, Pb or Bi by 0.4 eV on average, mostly too low, and eight refractive indices were 4% too high."}, "notes": ["Each transition is smeared by 0.1 eV, which limits how well an onset is placed.", "Local fields, which are strong in a molecule or a molecular ion, would lower the index most along its bonds, and can halve the birefringence.", "The remaining notes are on the crystal's structure and ground state.", "r²SCAN puts Cu's and Ag's filled d levels too high, so such a compound's gap is typically 0.6 to 1.1 eV too narrow, and can close.", "With spin–orbit coupling a gap in r²SCAN is usually too narrow, so it needn't be nearer the real one than the gap without."], "caution": "The crystal's structure or ground state is in some doubt; see the notes after the results.", "values": {"refractive_index_at_long_wavelengths": 3.43, "electronic_permittivity": 11.8, "refractive_index_at_589_nm": 4.06, "refractive_index_at_589_nm_by_polarisation": {"at 11° from a": 3.82, "at 14° from c": 4.11, "along b": 4.25}, "birefringence_at_long_wavelengths": 0.147, "birefringence_at_589_nm": 0.422, "abbe_number": null, "onset_of_direct_absorption_at_1_per_μm_eV": 1.25, "onset_above_band_gap_eV": 0.19, "onset_of_direct_absorption_at_10_per_μm_eV": 1.8, "direct_absorption_at_589_nm_per_μm": 19, "efficiency_of_an_ideal_solar_cell_0.5_μm_thick_by_direct_absorption_percent": 26.4}, "structure": {"cell": {"a": 5.806, "b": 12.06, "c": 8.325, "beta": 92.16}, "sites": [["Ag", "4e", 0.2322, 0.078, 0.1308], ["Pb", "4e", 0.2609, 0.0817, 0.6483], ["Sb", "4e", 0.2639, 0.7477, 0.1089], ["S", "4e", 0.2294, 0.5934, 0.9049], ["S", "4e", 0.2443, 0.5879, 0.4337], ["S", "4e", 0.3022, 0.2186, 0.3631]], "relaxed_in": "r²SCAN", "starting_structure": "a calculated one from the Materials Project"}, "ground_state": {"method": "r²SCAN", "program": "dft", "energy_above_hull_meV_per_atom": 48, "magnetic_order": "none"}, "notes_on_the_results": {"notes": ["Every transition is moved up by 0.44 eV, which without the coupling would make the least direct gap 1.43 eV, as in HSE06. The coupling narrows r²SCAN's least direct gap by 0.24 eV, to 0.76 eV, which the shift makes 1.19 eV. It narrows r²SCAN's band gap by 0.25 eV, and the same change turns the 1.30 eV in HSE06 into 1.06 eV.", "Some polarisation reaches 1 per μm at 1.19 eV, and at 1.36 eV all of them do, a spread of 0.17 eV. The first polarisation lies at 8° from a and the last perpendicular to the ab plane, 82° apart.", "Up to 8 eV, the mean ε₂, smoothed by 0.1 eV, has a peak of 15 at 3.6 eV.", "Light of 589 nm lies above the direct gap, so the index there is the real part of a complex one, which we haven't tested and which can change fast with the wavelength. The mean index doesn't rise from 656 nm to 486, where it is 4.15 and 3.81, so it has no Abbe number.", "Sunlight (AM1.5G) offers 45.4 mA/cm² above the band gap of 1.06 eV, of which a film 500 nm thick on a mirror, with no reflection at its front, absorbs 37.7 by direct transitions. With only the radiative loss of a perfect absorber with that gap, a film's efficiency would be 26.4%.", "Without the coupling, by the same functional and shift, absorption would reach 1 per μm at 1.49 eV, which is 0.19 eV above its band gap of 1.30 eV; the spread between polarisations would be 0.29 eV; at 589 nm the absorption would be 11 per μm and the index 4.06; a film's efficiency would be 26.4%.", "The remaining notes are on the crystal's structure and ground state.", "Another structure of this formula, a measured one (COD 9011427) in space group P2_1/c too but with its atoms arranged differently, lies 41 meV per atom below the crystal.", "The ground state's band edges weren't searched for again with spin–orbit coupling, so its gap with that may be too wide."]}, "run_times": {"this_property": ["r²SCAN single point (24 atoms, 16 k-points): 20 s on 4 vCPUs (AMD EPYC).", "HSE06 single point with band energies (24 atoms, 24 k-points, bands at 5 k-points): 27 s on 32 vCPUs (AMD EPYC).", "HSE06 single point (24 atoms, 24 k-points): 21 s on 32 vCPUs (AMD EPYC).", "r²SCAN+SOC single point with band energies (24 atoms, 36 k-points, with a search for the band edges over many further k-points): 37 s on 16 vCPUs (AMD EPYC).", "r²SCAN+SOC ground state and band symmetries (24 atoms, 48 k-points): 6.8 min on 16 vCPUs (AMD EPYC).", "r²SCAN+SOC single point with independent-particle optics (24 atoms, 45 k-points, 360-point k-mesh for the optics, 478 bands): 14 min on 16 vCPUs (AMD EPYC).", "r²SCAN single point with independent-particle optics, 2 runs (24 atoms, 239 bands): 48 s (60 k-points, 30-point k-mesh for the optics, k·p interpolation between the k-points) and 99 s (45 k-points, 360-point k-mesh for the optics) on 16 vCPUs (AMD EPYC).", "Together these used 6.8 vCPU-hours."]}}